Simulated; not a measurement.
{"formula": "MnFe5", "space_group": "Amm2", "property": "magnetic moments under pressure", "method": {"name": "r²SCAN, from cells of slightly less and more volume with the shape and atoms relaxed, at 0 K", "program": "dft", "known_error": "In our tests of r²SCAN on three strongly magnetic metals, the net moment's fall with pressure was within 12% of the measured one in two of them, but three times too small in YFe₂, and in 29 crystals whose d ln m/d ln V was 1 or more, another meta-GGA found no magnetic order in half, and typically differed by a factor of two in the rest."}, "notes": ["The remaining notes are on the crystal's structure and ground state.", "r²SCAN puts the magnetic metals Cr, Fe and Co too low in energy beside many of their compounds, so one that has been made can seem unstable, most of all where that element is among its competing phases.", "r²SCAN can give a metal moments that are too large, or that the real one lacks, and can choose the wrong order."], "caution": "Some of these results are doubtful; see the notes after them.", "structure": {"cell": {"a": 4.294, "b": 2.462, "c": 14.309}, "sites": [["Mn", "2a", 0, 0, 0], ["Fe", "2a", 0, 0, 0.3348], ["Fe", "2a", 0, 0, 0.6704], ["Fe", "2b", 0.5, 0, 0.0959], ["Fe", "2b", 0.5, 0, 0.4254], ["Fe", "2b", 0.5, 0, 0.7607]], "relaxed_in": "r²SCAN", "starting_structure": "a calculated one from the Alexandria database"}, "values": {"log_moment_slope_with_log_volume": 0.46, "hydrostatic_bulk_modulus_GPa": 146}, "ground_state": {"method": "r²SCAN", "program": "dft", "energy_above_hull_meV_per_atom": 150, "magnetic_order": "ferromagnetic"}, "notes_on_the_results": {"notes": ["With 2% less and more volume (steps of 0.02 in ln V), and the shape and atoms relaxed, in the same magnetic order, the pressure changes by +3.06 and −2.79 GPa, which is a bulk modulus of 146 GPa. Each 1% of volume changes a by 0.32%, b by 0.31% and c by 0.37%.", "The integral of the spin density's size, which is 3.18 μB per atom, changes by −0.91% when squeezed and by +0.91% when stretched, so d ln m/d ln V is 0.46. The net moment changes by −0.133 and +0.132 μB per formula unit.", "Its elastic constants didn't settle whether the structure is mechanically stable, and these results are for it with its symmetry kept."]}, "run_times": {"this_property": ["r²SCAN relaxation in a fixed cell, 8 runs (6 atoms, 1,120 k-points, spin-polarised): from 24 s to 57 s (both of those: 1 step) on 16 vCPUs (AMD EPYC), summing to 5.0 min."]}}